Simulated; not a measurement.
{"formula": "Np2O2Br5", "space_group": "C2/m", "property": "Mössbauer parameters", "of": {"nucleus": "237Np"}, "method": {"name": "r²SCAN", "program": "dft", "known_error": "In our tests its isomer shifts missed 6 measured ones by 6 mm/s on average, of a range of 92."}, "notes": ["The parameters are for atoms at rest. They are calculated with harder PAW data than usual. Velocities are for the γ ray of 59.54 keV. They are calculated without the U, on the structure and in the magnetic order that r²SCAN+U gave. The coupling is eQVzz, for the ground level's tabulated quadrupole moment Q of +3886 mb (Stone, IAEA, INDC(NDS)-0833, 2021).", "The isomer shift is against NpAl₂, from the density at the nucleus by a straight line that is fitted to the measured shifts of 6 sites. So few sites, of which only one is in a metal, make the known error itself unsure. The one of Np(VI) was missed by 16 mm/s when it was left out of the fit. We haven't compared this nucleus's calculated couplings with measured ones.", "Spin–orbit coupling is left out, which can move the gradients at and beside Np. In our tests it moved some heavy elements' by next to nothing, and Bi's in Bi₂Se₃ by over half.", "The gradients are those of the magnetic state, whose order, uneven filling of the orbitals or slight distortion can give a site a gradient or an asymmetry that the structure's symmetry forbids.", "The remaining notes are on the crystal's structure and ground state.", "The ground state's moments on neptunium are the spins alone, without the orbital moments that spin–orbit coupling brings. The real moments on neptunium, and their order, may be quite different, or they may vanish.", "r²SCAN+U can choose the wrong magnetic order, or give one to a crystal that really has none."], "caution": "The crystal's structure or ground state is in some doubt; see the notes after the results.", "values": {"sites": {"Np": {"isomer_shift_mm_per_s": -13, "quadrupole_coupling_mm_per_s": null}}}, "structure": {"cell": {"a": 14.712, "b": 8.935, "c": 4.094, "beta": 92.78}, "sites": [["Np", "4i", 0.1988, 0, 0.9887], ["O", "4i", 0.1992, 0, 0.4906], ["Br", "2a", 0, 0, 0], ["Br", "8j", 0.1397, 0.3117, 0.9702]], "relaxed_in": "r²SCAN+U (U = 1 eV on Np)", "starting_structure": "a calculated one, made by putting other elements into a structure from the Materials Project or the Crystallography Open Database and relaxing it with the learned potential PET-OMat"}, "ground_state": {"method": "r²SCAN+U", "program": "dft", "energy_above_hull_meV_per_atom": 60, "magnetic_order": "ferromagnetic", "kind_of_order_is_decided_in_this_method": false}, "notes_on_the_results": {"notes": ["At Np the calculation gives a quadrupole coupling eQVzz of −81.91 mm/s, from Vzz = −41.9 along c (towards a neighbouring O) and η = 0.40, with Vzz in 10²¹ V/m².", "No quadrupole coupling is given as a value, since the f shell may be partly filled, and this calculation can't be relied on for which of its orbitals are filled.", "No hyperfine field is given, since at Np it usually comes mostly from the 5f electrons' orbital moment, which needs spin–orbit coupling.", "The remaining notes are on the crystal's structure and ground state.", "The crystal's relaxation began in space group Cmmm with 9 atoms in the primitive cell, and didn't keep that symmetry.", "The magnetic order is undecided, since the lowest states are too close to rank with confidence.", "The electrons with a U may settle in several states, and this is the lowest that a search found in this cell. An order of f orbitals can distort a crystal far more here than it really does.", "The crystal comes out as a metal with its U, which suits insulators: a U favours moments, and an order of charges or orbitals that would open a gap can be missed."]}, "run_times": {"this_property": ["r²SCAN single point (9 atoms, 36 k-points, spin-polarised): 45 s on 4 vCPUs (Intel Xeon).", "r²SCAN single point (9 atoms, 336 k-points, spin-polarised): 85 s on 16 vCPUs (Intel Xeon).", "r²SCAN single point with electric field gradients (9 atoms, 1,584 k-points, spin-polarised, 800 eV cutoff): 5.6 min on 32 vCPUs (Intel Xeon).", "r²SCAN single point with electric field gradients (9 atoms, 720 k-points, spin-polarised, 800 eV cutoff): 5.8 min on 16 vCPUs (Intel Xeon).", "Together these used 5.0 vCPU-hours."]}}